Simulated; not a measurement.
{"formula": "C14H20N2NiO8S2", "space_group": "P-1", "property": "Bader charges", "method": {"name": "r²SCAN+rVV10, with Bader's analysis of the density", "program": "our DFT code", "known_error": "In our tests on over 100 crystals, our DFT code's and VASP's mean charges of an element differed by 0.01 e in the median, and by about 0.3 e at most, in perchlorates, where our DFT code's match a calculation with all the electrons."}, "notes": ["Sites are numbered by element in the order of the structure's list, and are given only where an element's atoms differ by 0.05 e or more.", "A Bader charge is not an oxidation state: in a salt it's usually smaller, and in an alloy it also counts how the atoms share the space.", "Our own script averages the atoms' charges, and gives any maximum of the density on a bond between two like atoms of a non-metal or metalloid to those atoms.", "The remaining notes are on the crystal's structure and ground state.", "Without a U, the gap in r²SCAN+rVV10 of a compound with moments on an open d shell can be several times too narrow.", "r²SCAN+rVV10 can choose the wrong magnetic order, or give one to a crystal that really has none."], "caution": "The crystal's structure or ground state is in some doubt; see the notes after the results.", "structure": {"cell": {"a": 6.234, "b": 6.768, "c": 11.776, "alpha": 93.06, "beta": 103.23, "gamma": 115.95}, "sites": [["N", "2i", 0.2147, 0.1223, 0.1709], ["H", "2i", 0.0865, 0.9768, 0.7613], ["H", "2i", 0.0764, 0.6861, 0.9123], ["H", "2i", 0.1204, 0.342, 0.8946], ["H", "2i", 0.162, 0.1336, 0.4481], ["H", "2i", 0.183, 0.643, 0.6767], ["H", "2i", 0.2815, 0.7932, 0.0349], ["H", "2i", 0.3457, 0.2888, 0.9071], ["H", "2i", 0.3909, 0.0878, 0.6235], ["H", "2i", 0.4223, 0.3618, 0.634], ["H", "2i", 0.4612, 0.7645, 0.8794], ["Ni", "1a", 0, 0, 0], ["C", "2i", 0.1149, 0.0972, 0.2619], ["C", "2i", 0.255, 0.1587, 0.3792], ["C", "2i", 0.3188, 0.6794, 0.2273], ["C", "2i", 0.3822, 0.7174, 0.6903], ["C", "2i", 0.4754, 0.7353, 0.3563], ["C", "2i", 0.463, 0.217, 0.1957], ["C", "2i", 0.4862, 0.749, 0.5949], ["O", "2i", 0.0861, 0.5725, 0.2035], ["O", "2i", 0.1906, 0.8292, 0.9647], ["O", "2i", 0.2258, 0.2923, 0.9472], ["O", "2i", 0.4419, 0.7501, 0.1544], ["S", "2i", 0.2788, 0.6715, 0.454]], "relaxed_in": "r²SCAN+rVV10", "starting_structure": "a measured one from the Crystallography Open Database"}, "values": {"mean_charges_e": {"N": -1.33, "H": 0.31, "Ni": 1.33, "C": 0.35, "O": -1.26, "S": 0.16}, "charges_of_unlike_sites_e": {"H1": 0.1, "H2": 0.62, "H3": 0.63, "H4": 0.06, "H5": 0.11, "H6": 0.64, "H7": 0.64, "H8": 0.07, "H9": 0.08, "H10": 0.12, "C1": 0.54, "C2": 0.0, "C3": 1.79, "C4": -0.03, "C5": -0.14, "C6": 0.54, "C7": -0.22, "O1": -1.29, "O2": -1.24, "O3": -1.24, "O4": -1.28}, "mean_basin_volumes_Å3": {"N": 12.0, "H": 4.3, "Ni": 8.9, "C": 9.0, "O": 16.3, "S": 24.4}}, "ground_state": {"method": "r²SCAN+rVV10", "program": "our DFT code", "energy_above_hull_meV_per_atom": 162, "magnetic_order": "ferromagnetic", "kind_of_order_is_decided_in_this_method": false}, "notes_on_the_results": {"notes": ["The remaining notes are on the crystal's structure and ground state.", "Its volume ends 6% smaller than in the measured structure from which it began. The calculation leaves out thermal and zero-point expansion.", "The magnetic order is undecided, since the lowest states are too close to rank with confidence.", "The gap depends on the order: in r²SCAN+rVV10 and on the same k-points, another state, with opposed spins and no net moment, has a gap that is 0.06 eV wider."]}, "run_times": {"this_property": ["Our DFT code, r²SCAN+rVV10 single point with Bader charges (47 atoms, 108 k-points, spin-polarised): 98 s on 16 vCPUs (AMD EPYC)."]}}